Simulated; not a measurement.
{"formula": "La2MnRh3P4", "space_group": "P-4m2", "property": "Bader charges", "method": {"name": "r²SCAN, with Bader's analysis of the density", "program": "our DFT code", "known_error": "In our tests on over 100 crystals, our DFT code's and VASP's mean charges of an element differed by 0.01 e in the median, and by about 0.3 e at most, in perchlorates, where our DFT code's match a calculation with all the electrons."}, "notes": ["Sites are numbered by element in the order of the structure's list, and are given only where an element's atoms differ by 0.05 e or more.", "A Bader charge is not an oxidation state: in a salt it's usually smaller, and in an alloy it also counts how the atoms share the space.", "Our own script averages the atoms' charges, and gives any maximum of the density on a bond between two like atoms of a non-metal or metalloid to those atoms.", "Electrons between the atoms, as in an electride, count as an atom's unless the density has a maximum there.", "The remaining notes are on the crystal's structure and ground state.", "A non-collinear magnetic order, of which none was calculated, may be lower.", "r²SCAN can give a metal moments that are too large, or that the real one lacks, and can choose the wrong order."], "caution": "The crystal's structure or ground state is in some doubt; see the notes after the results.", "values": {"mean_charges_e": {"La": 1.59, "Mn": 0.78, "Rh": -0.45, "P": -0.65}, "charges_of_unlike_sites_e": {"Rh1": -0.49, "Rh2": -0.43, "P1": -0.33, "P2": -0.33, "P3": -0.97}, "mean_basin_volumes_Å3": {"La": 19.9, "Mn": 12.3, "Rh": 17.3, "P": 17.2}}, "structure": {"cell": {"a": 4.216, "c": 9.711}, "sites": [["La", "2g", 0, 0.5, 0.2606], ["Mn", "1a", 0, 0, 0], ["Rh", "1b", 0.5, 0.5, 0], ["Rh", "2g", 0, 0.5, 0.6072], ["P", "1c", 0.5, 0.5, 0.5], ["P", "1d", 0, 0, 0.5], ["P", "2g", 0, 0.5, 0.8625]], "relaxed_in": "r²SCAN", "starting_structure": "a calculated one from the Alexandria database"}, "ground_state": {"method": "r²SCAN", "program": "our DFT code", "energy_above_hull_meV_per_atom": 18, "magnetic_order": "antiferromagnetic"}, "notes_on_the_results": {"notes": ["The remaining notes are on the crystal's structure and ground state.", "In its magnetic order, a distortion shifts atoms by up to 0.02 Å, which is averaged out in the structure that is given."]}, "run_times": {"this_property": ["Our DFT code, r²SCAN single point with Bader charges (40 atoms, 216 k-points, spin-polarised): 11 min on 16 vCPUs (Intel Xeon)."]}}